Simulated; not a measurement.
{"formula": "K2FeC4O4", "space_group": "Fddd", "property": "lattice thermal conductivity", "of": {"temperature_K": 600}, "method": {"name": "the phonons' Boltzmann equation by relaxation times, with three-phonon and isotope scattering, and wave-like tunnelling between branches, on forces from r²SCAN", "program": "The DFT code and phono3py 4.13, with our own scripts for the force constants", "known_error": "In our tests near 300 K, some in PBEsol, crystals that were too anharmonic for this method or had imaginary modes came out at 0.3 to 4 times the measured value."}, "notes": ["Wavevectors q are in the reciprocal axes of the conventional cell.", "The remaining notes are on the crystal's structure and ground state.", "The gap in r²SCAN is typically 20 to 30% too narrow, by our tests."], "caution": "Some of these results are doubtful; see the notes after them.", "values": {"conductivity_W_per_m_K": null}, "structure": {"origin_choice": 2, "cell": {"a": 5.538, "b": 11.521, "c": 22.958}, "sites": [["K", "16g", 0.125, 0.125, 0.4483], ["Fe", "8a", 0.125, 0.125, 0.125], ["C", "32h", 0.0739, 0.3009, 0.3305], ["O", "32h", 0.0327, 0.2552, 0.9501]], "relaxed_in": "r²SCAN", "starting_structure": "a measured one from the Crystallography Open Database"}, "ground_state": {"method": "r²SCAN", "program": "dft", "energy_above_hull_meV_per_atom": 330, "magnetic_order": "none"}, "notes_on_the_results": {"notes": ["The conductivity isn't settled, since the fitted force constants give imaginary phonons, among them one of 2i cm⁻¹ at q = (0, 0, 1/3) (in the Brillouin zone of Fddd), moving the atoms mostly along b, with 32% of its kinetic energy on K, 27% on O, 22% on Fe and 19% on C, which may be the fit's error or a real instability.", "With the imaginary modes simply left out, phono3py gives 0.62 W/(m K) at 600 K, as a mean over directions, with principal values from 0.46 to 0.78. That is by relaxation times and tunnelling, and without four-phonon scattering. It may be far off, and counts as no value. In our test in DFT, five real crystals with modes of up to 110i cm⁻¹ came out at 0.3 to 1.9 times their measured conductivities.", "A separate calculation of its harmonic spectrum, by frozen waves, found no imaginary mode at its own wavevectors."]}, "run_times": {"this_property": ["Drawing of randomly displaced supercells: 2 s on 4 vCPUs (AMD EPYC).", "r²SCAN single point, 62 runs: from 5 s (66 atoms, 4 k-points) to 33 s (110 atoms, 6 k-points) on 16 vCPUs, summing to 14 min.", "r²SCAN single point, 6 runs (66 atoms): from 22 s (2 k-points) to 29 s (3 k-points) on 4 vCPUs (Intel Xeon), summing to 2.5 min.", "r²SCAN DFPT permittivity and Born charges with their ground state (22 atoms, 32 k-points, further k-points of its own for the field's response): 13 s on 16 vCPUs (Intel Xeon).", "phono3py, harmonic phonons, after a fit of force constants to given forces (22 atoms, 324 q-points): 62 s on 16 vCPUs (AMD EPYC).", "phono3py, phonon Boltzmann transport by relaxation times with three-phonon scattering, after a fit of force constants to given forces (22 atoms, 324 q-points): 3.4 min on 16 vCPUs (AMD EPYC).", "Together these used 5.2 vCPU-hours."]}}